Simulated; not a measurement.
{"formula": "Sn(SH)I", "space_group": "C2/m", "property": "electric field gradients and quadrupole couplings", "method": {"name": "r²SCAN+rVV10", "program": "dft", "known_error": "In our tests on 74 crystals, 83 quadrupole couplings of various elements lay typically 10% from the measured ones, and within 25% four times in five, though small ones can be far off."}, "notes": ["The gradients are for atoms at rest. Vzz is the tensor's principal value of largest size. A coupling is the size of eQVzz/h, for the isotope's tabulated quadrupole moment Q (Stone, IAEA, INDC(NDS)-0833, 2021).", "Spin–orbit coupling is left out, which can move the gradients at and beside Sn and I. In our tests it moved some heavy elements' by next to nothing, and Bi's in Bi₂Se₃ by over half.", "Our tests had no ²H.", "The remaining notes are on the crystal's structure and ground state.", "The gap in r²SCAN+rVV10 is typically 20 to 30% too narrow, by our tests."], "structure": {"cell": {"a": 12.116, "b": 4.294, "c": 8.982, "beta": 119.62}, "sites": [["Sn", "4i", 0.1964, 0, 0.2091], ["H", "4i", 0.0872, 0, 0.6175], ["S", "4i", 0.1824, 0, 0.5807], ["I", "4i", 0.4176, 0, 0.1458]], "relaxed_in": "r²SCAN+rVV10", "starting_structure": "a calculated one, made by putting other elements into a structure from the Materials Project or the Crystallography Open Database and relaxing it with the learned potential PET-OMat"}, "values": {"sites": {"Sn": {"Vzz_1e21_V_per_m2": 8.95, "asymmetry": 0.63}, "H": {"Vzz_1e21_V_per_m2": 2.11, "asymmetry": 0.0, "isotope": "2H", "quadrupole_coupling_size_MHz": 0.146, "highest_NQR_line_MHz": 0.109}, "S": {"Vzz_1e21_V_per_m2": 11.0, "asymmetry": 0.46, "isotope": "33S", "quadrupole_coupling_size_MHz": 18.5, "highest_NQR_line_MHz": 9.59}, "I": {"Vzz_1e21_V_per_m2": 30.0, "asymmetry": 0.34, "Vzz_axis": "towards a neighbouring Sn", "isotope": "127I", "quadrupole_coupling_size_MHz": 499, "highest_NQR_line_MHz": 146}}}, "ground_state": {"method": "r²SCAN+rVV10", "program": "dft", "energy_above_hull_meV_per_atom": 33, "magnetic_order": "none"}, "notes_on_the_results": {"notes": ["By Löwdin's projections, I's p orbital along the axis of Vzz holds 1.61 electrons, and the two across it 1.84 each on average. These counts move charge from anions to cations, so they compare only between sites with like neighbours, and to about 0.03 electron. In our tests such counts followed large changes of a gradient, but not always those of about 10%."]}, "run_times": {"this_property": ["r²SCAN+rVV10 single point with electric field gradients (8 atoms, 200 k-points): 32 s on 4 vCPUs (Intel Xeon).", "r²SCAN+rVV10 single point (8 atoms, 200 k-points): 42 s on 4 vCPUs (Intel Xeon).", "Together these used 4.9 vCPU-minutes."]}}